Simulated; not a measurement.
{"material": "amorphous Pr₀.₈Al₀.₂O₁.₅ on 4H-SiC", "family": "amorphous insulators on GaN and silicon carbide", "design": {"channel": "4H-SiC", "host": "Pr", "guest": "Al", "share": 0.2, "nitrogen": 0}, "what": "one periodic stack of amorphous Pr₀.₈Al₀.₂O₁.₅ and 4H-SiC(0001), with two interfaces", "formula": "Al7Pr29C120H24O66Si120", "method": "Quenched from the melt with the learned potential PET-MAD, and partly relaxed in r²SCAN (our DFT code) with the channel's inner planes held. The barriers use this stack's line-up, HSE06 edges for the channel, and dielectric-dependent PBE0 edges for the vibrating glass. The channel is two mirrored halves, whose backs are capped with hydrogen and face each other across a gap.", "check_against_measurements": {"summary": "Barriers for holes were compared with 18 photoemission values from three groups, mostly of simple oxides on GaN. A change of insulator within one group's values was 0.63 eV off, against 1.03 eV for predicting no change, but among the metal oxides alone it was hardly better than predicting no change. Barriers for electrons failed the same check (1.6 eV off, no better than no change), and oxynitrides, the interface's own dipole and the other properties are unchecked.", "properties": {"barrier for holes": {"bar": "missed, with an error in a change of 0.63 eV, where 0.5 was allowed and predicting no change gives 1.03", "least_change_taken_as_resolved": "0.65 eV"}}, "failed": {"barrier for electrons": "an error in a change of 1.63 eV, against a bar of 0.50 and 1.60 for predicting no change"}}, "known_limit": "Against 12 measured cases on GaN and SiC, ten of this method's conduction edges were within about 0.8 eV, as often high as low. MgO's was about 3 eV too low, and that of an oxide of Al and Ti 1.5 eV too high. So a change in the barrier for electrons between insulators was no better than predicting none. Where our DFT code holds a lanthanide's 4f shell in the core, it uses pslibrary's PAW files with an added f projector. That projector was set by agreement with VASP, so a repeat in VASP isn't wholly independent.", "caveats": ["The learned potential treated Pr as La. DFT has Pr with its 4f shell in the core, so the edges leave out any 4f levels.", "By our own rule, a cell is partly crystallised if its cations' strongest Bragg peak is over half a perfect crystal's. Glassy ones have 0.15 to 0.4 of it, and some lie between.", "The hybrid's gaps of these glasses can miss those of real films by about 2 eV either way. Silica's is 9.9 eV against a measured 8.9 (Afanas'ev and Stesmans, 2000), and MgO's barriers on GaN are 2.3 eV for holes and 0.1 for electrons, against a measured 1.2 and 2.8 (Supardan and colleagues, 2019)."], "quench_ps": 13.8, "partly_crystallised": false, "strongest_bragg_peak_of_the_cations": 0.363, "barriers_ev": {"electrons": -0.052, "holes": 2.163}, "r2scan_gap_at_one_k_point_ev": 1.723, "largest_force_left_ev_angstrom": 0.366, "structure_from_learned_potential": {"lattice_angstrom": [[9.228, 5.328, 0.0], [-9.228, 5.328, 0.0], [0.0, 0.0, 46.18]], "sites_fractional": [["Si", 0.0024, 0.5055, 0.594], ["Si", 0.1671, 0.8375, 0.5961], ["Si", 0.0022, 0.0081, 0.5938], ["Si", 0.1722, 0.3417, 0.5928], ["Si", 0.3408, 0.6707, 0.5941], ["Si", 0.3297, 0.1719, 0.5924], ["Si", 0.5007, 0.5013, 0.589], ["Si", 0.6689, 0.8373, 0.5953], ["Si", 0.4996, 0.0034, 0.5947], ["Si", 0.6626, 0.3336, 0.5937], ["Si", 0.8315, 0.665, 0.5947], ["Si", 0.8358, 0.1724, 0.5956], ["C", 0.1714, 0.672, 0.5811], ["C", 0.3324, 0.0028, 0.5807], ["C", 0.1655, 0.1719, 0.5786], ["C", 0.3363, 0.5055, 0.5783], ["C", 0.5036, 0.8382, 0.5805], ["C", 0.4995, 0.3342, 0.5784], ["C", 0.6693, 0.6715, 0.5799], ["C", 0.8332, 0.004, 0.5808], ["C", 0.6675, 0.1688, 0.5807], ["C", 0.8324, 0.5005, 0.5801], ["C", 0.9995, 0.8355, 0.5814], ["C", 0.0014, 0.3375, 0.5805], ["Si", 0.1677, 0.668, 0.5397], ["Si", 0.3328, 0.9998, 0.5395], ["Si", 0.166, 0.1672, 0.5386], ["Si", 0.3337, 0.5009, 0.5381], ["Si", 0.5007, 0.8344, 0.5395], ["Si", 0.5, 0.3333, 0.5382], ["Si", 0.6672, 0.6676, 0.5389], ["Si", 0.8329, 0.0007, 0.5396], ["Si", 0.667, 0.1668, 0.5396], ["Si", 0.8333, 0.5, 0.5393], ["Si", 0.0001, 0.8335, 0.5398], ["Si", 0.9996, 0.3336, 0.5394], ["C", 0.1667, 0.5, 0.5254], ["C", 0.3333, 0.8333, 0.5254], ["C", 0.1667, 1.0, 0.5254], ["C", 0.3333, 0.3333, 0.5254], ["C", 0.5, 0.6667, 0.5254], ["C", 0.5, 0.1667, 0.5254], ["C", 0.6667, 0.5, 0.5254], ["C", 0.8333, 0.8333, 0.5254], ["C", 0.6667, 1.0, 0.5254], ["C", 0.8333, 0.3333, 0.5254], ["C", 0.0, 0.6667, 0.5254], ["C", 0.0, 0.1667, 0.5254], ["Si", 0.1667, 0.5, 0.4844], ["Si", 0.3333, 0.8333, 0.4844], ["Si", 0.1667, 1.0, 0.4844], ["Si", 0.3333, 0.3333, 0.4844], ["Si", 0.5, 0.6667, 0.4844], ["Si", 0.5, 0.1667, 0.4844], ["Si", 0.6667, 0.5, 0.4844], ["Si", 0.8333, 0.8333, 0.4844], ["Si", 0.6667, 1.0, 0.4844], ["Si", 0.8333, 0.3333, 0.4844], ["Si", 0.0, 0.6667, 0.4844], ["Si", 0.0, 0.1667, 0.4844], ["C", 0.1667, 0.6667, 0.4707], ["C", 0.3333, 0.0, 0.4707], ["C", 0.1667, 0.1667, 0.4707], ["C", 0.3333, 0.5, 0.4707], ["C", 0.5, 0.8333, 0.4707], ["C", 0.5, 0.3333, 0.4707], ["C", 0.6667, 0.6667, 0.4707], ["C", 0.8333, 0.0, 0.4707], ["C", 0.6667, 0.1667, 0.4707], ["C", 0.8333, 0.5, 0.4707], ["C", 0.0, 0.8333, 0.4707], ["C", 0.0, 0.3333, 0.4707], ["Si", 0.1667, 0.6667, 0.4298], ["Si", 0.3333, 0.0, 0.4298], ["Si", 0.1667, 0.1667, 0.4298], ["Si", 0.3333, 0.5, 0.4298], ["Si", 0.5, 0.8333, 0.4298], ["Si", 0.5, 0.3333, 0.4298], ["Si", 0.6667, 0.6667, 0.4298], ["Si", 0.8333, 0.0, 0.4298], ["Si", 0.6667, 0.1667, 0.4298], ["Si", 0.8333, 0.5, 0.4298], ["Si", 0.0, 0.8333, 0.4298], ["Si", 0.0, 0.3333, 0.4298], ["C", 1.0, 0.5, 0.4163], ["C", 0.1667, 0.8333, 0.4163], ["C", 0.0, 0.0, 0.4163], ["C", 0.1667, 0.3333, 0.4163], ["C", 0.3333, 0.6667, 0.4163], ["C", 0.3333, 0.1667, 0.4163], ["C", 0.5, 0.5, 0.4163], ["C", 0.6667, 0.8333, 0.4163], ["C", 0.5, 1.0, 0.4163], ["C", 0.6667, 0.3333, 0.4163], ["C", 0.8333, 0.6667, 0.4163], ["C", 0.8333, 0.1667, 0.4163], ["Si", 1.0, 0.5, 0.3753], ["Si", 0.1667, 0.8333, 0.3753], ["Si", 0.0, 0.0, 0.3753], ["Si", 0.1667, 0.3333, 0.3753], ["Si", 0.3333, 0.6667, 0.3753], ["Si", 0.3333, 0.1667, 0.3753], ["Si", 0.5, 0.5, 0.3753], ["Si", 0.6667, 0.8333, 0.3753], ["Si", 0.5, 1.0, 0.3753], ["Si", 0.6667, 0.3333, 0.3753], ["Si", 0.8333, 0.6667, 0.3753], ["Si", 0.8333, 0.1667, 0.3753], ["C", 0.1667, 0.6667, 0.3617], ["C", 0.3333, 0.0, 0.3617], ["C", 0.1667, 0.1667, 0.3617], ["C", 0.3333, 0.5, 0.3617], ["C", 0.5, 0.8333, 0.3617], ["C", 0.5, 0.3333, 0.3617], ["C", 0.6667, 0.6667, 0.3617], ["C", 0.8333, 0.0, 0.3617], ["C", 0.6667, 0.1667, 0.3617], ["C", 0.8333, 0.5, 0.3617], ["C", 0.0, 0.8333, 0.3617], ["C", 0.0, 0.3333, 0.3617], ["H", 0.1667, 0.6667, 0.3385], ["H", 0.3333, 0.0, 0.3385], ["H", 0.1667, 0.1667, 0.3385], ["H", 0.3333, 0.5, 0.3385], ["H", 0.5, 0.8333, 0.3385], ["H", 0.5, 0.3333, 0.3385], ["H", 0.6667, 0.6667, 0.3385], ["H", 0.8333, 0.0, 0.3385], ["H", 0.6667, 0.1667, 0.3385], ["H", 0.8333, 0.5, 0.3385], ["H", 0.0, 0.8333, 0.3385], ["H", 0.0, 0.3333, 0.3385], ["Si", 0.0062, 0.5032, 0.9997], ["Si", 0.1648, 0.8326, 0.0002], ["Si", 0.9949, 0.9954, 0.0029], ["Si", 0.1656, 0.3317, 0.0018], ["Si", 0.3343, 0.6612, 0.9991], ["Si", 0.3355, 0.1643, 0.0023], ["Si", 0.4975, 0.4966, 0.9999], ["Si", 0.6669, 0.8317, 0.999], ["Si", 0.4967, 0.9955, 0.998], ["Si", 0.6697, 0.3331, 0.9984], ["Si", 0.8299, 0.6623, 0.0007], ["Si", 0.8339, 0.1677, 0.9977], ["C", 0.1709, 0.6687, 0.0135], ["C", 0.3329, 0.997, 0.0139], ["C", 0.1656, 0.1637, 0.0148], ["C", 0.3328, 0.4966, 0.014], ["C", 0.5001, 0.831, 0.0123], ["C", 0.5024, 0.3329, 0.0133], ["C", 0.6644, 0.6641, 0.0137], ["C", 0.8302, 0.9996, 0.0133], ["C", 0.6652, 0.164, 0.012], ["C", 0.8354, 0.4989, 0.0131], ["C", 0.9967, 0.829, 0.0141], ["C", 0.9994, 0.3329, 0.0133], ["Si", 0.1677, 0.6672, 0.0543], ["Si", 0.3336, 0.9991, 0.0547], ["Si", 0.1665, 0.1664, 0.0553], ["Si", 0.3334, 0.4998, 0.0547], ["Si", 0.5001, 0.8332, 0.0538], ["Si", 0.501, 0.3337, 0.0545], ["Si", 0.666, 0.6663, 0.0545], ["Si", 0.832, 0.0001, 0.0544], ["Si", 0.6663, 0.166, 0.0536], ["Si", 0.8336, 0.4995, 0.0542], ["Si", 0.9993, 0.8321, 0.055], ["Si", 0.9994, 0.3331, 0.0543], ["C", 0.1667, 0.5, 0.068], ["C", 0.3333, 0.8333, 0.068], ["C", 0.1667, 1.0, 0.068], ["C", 0.3333, 0.3333, 0.068], ["C", 0.5, 0.6667, 0.068], ["C", 0.5, 0.1667, 0.068], ["C", 0.6667, 0.5, 0.068], ["C", 0.8333, 0.8333, 0.068], ["C", 0.6667, 1.0, 0.068], ["C", 0.8333, 0.3333, 0.068], ["C", 0.0, 0.6667, 0.068], ["C", 0.0, 0.1667, 0.068], ["Si", 0.1667, 0.5, 0.109], ["Si", 0.3333, 0.8333, 0.109], ["Si", 0.1667, 1.0, 0.109], ["Si", 0.3333, 0.3333, 0.109], ["Si", 0.5, 0.6667, 0.109], ["Si", 0.5, 0.1667, 0.109], ["Si", 0.6667, 0.5, 0.109], ["Si", 0.8333, 0.8333, 0.109], ["Si", 0.6667, 1.0, 0.109], ["Si", 0.8333, 0.3333, 0.109], ["Si", 0.0, 0.6667, 0.109], ["Si", 0.0, 0.1667, 0.109], ["C", 0.1667, 0.6667, 0.1227], ["C", 0.3333, 0.0, 0.1227], ["C", 0.1667, 0.1667, 0.1227], ["C", 0.3333, 0.5, 0.1227], ["C", 0.5, 0.8333, 0.1227], ["C", 0.5, 0.3333, 0.1227], ["C", 0.6667, 0.6667, 0.1227], ["C", 0.8333, 0.0, 0.1227], ["C", 0.6667, 0.1667, 0.1227], ["C", 0.8333, 0.5, 0.1227], ["C", 0.0, 0.8333, 0.1227], ["C", 0.0, 0.3333, 0.1227], ["Si", 0.1667, 0.6667, 0.1636], ["Si", 0.3333, 0.0, 0.1636], ["Si", 0.1667, 0.1667, 0.1636], ["Si", 0.3333, 0.5, 0.1636], ["Si", 0.5, 0.8333, 0.1636], ["Si", 0.5, 0.3333, 0.1636], ["Si", 0.6667, 0.6667, 0.1636], ["Si", 0.8333, 0.0, 0.1636], ["Si", 0.6667, 0.1667, 0.1636], ["Si", 0.8333, 0.5, 0.1636], ["Si", 0.0, 0.8333, 0.1636], ["Si", 0.0, 0.3333, 0.1636], ["C", 1.0, 0.5, 0.1771], ["C", 0.1667, 0.8333, 0.1771], ["C", 0.0, 0.0, 0.1771], ["C", 0.1667, 0.3333, 0.1771], ["C", 0.3333, 0.6667, 0.1771], ["C", 0.3333, 0.1667, 0.1771], ["C", 0.5, 0.5, 0.1771], ["C", 0.6667, 0.8333, 0.1771], ["C", 0.5, 1.0, 0.1771], ["C", 0.6667, 0.3333, 0.1771], ["C", 0.8333, 0.6667, 0.1771], ["C", 0.8333, 0.1667, 0.1771], ["Si", 1.0, 0.5, 0.2181], ["Si", 0.1667, 0.8333, 0.2181], ["Si", 0.0, 0.0, 0.2181], ["Si", 0.1667, 0.3333, 0.2181], ["Si", 0.3333, 0.6667, 0.2181], ["Si", 0.3333, 0.1667, 0.2181], ["Si", 0.5, 0.5, 0.2181], ["Si", 0.6667, 0.8333, 0.2181], ["Si", 0.5, 1.0, 0.2181], ["Si", 0.6667, 0.3333, 0.2181], ["Si", 0.8333, 0.6667, 0.2181], ["Si", 0.8333, 0.1667, 0.2181], ["C", 0.1667, 0.6667, 0.2317], ["C", 0.3333, 0.0, 0.2317], ["C", 0.1667, 0.1667, 0.2317], ["C", 0.3333, 0.5, 0.2317], ["C", 0.5, 0.8333, 0.2317], ["C", 0.5, 0.3333, 0.2317], ["C", 0.6667, 0.6667, 0.2317], ["C", 0.8333, 0.0, 0.2317], ["C", 0.6667, 0.1667, 0.2317], ["C", 0.8333, 0.5, 0.2317], ["C", 0.0, 0.8333, 0.2317], ["C", 0.0, 0.3333, 0.2317], ["H", 0.1667, 0.6667, 0.2549], ["H", 0.3333, 0.0, 0.2549], ["H", 0.1667, 0.1667, 0.2549], ["H", 0.3333, 0.5, 0.2549], ["H", 0.5, 0.8333, 0.2549], ["H", 0.5, 0.3333, 0.2549], ["H", 0.6667, 0.6667, 0.2549], ["H", 0.8333, 0.0, 0.2549], ["H", 0.6667, 0.1667, 0.2549], ["H", 0.8333, 0.5, 0.2549], ["H", 0.0, 0.8333, 0.2549], ["H", 0.0, 0.3333, 0.2549], ["O", 0.1756, 0.0449, 0.6886], ["Pr", 0.9021, 0.0583, 0.733], ["Pr", 0.8834, 0.4313, 0.9266], ["O", 0.6908, 0.6667, 0.9122], ["Pr", 0.7952, 0.6538, 0.7318], ["Al", 0.615, 0.235, 0.8335], ["O", 0.6743, 0.8195, 0.9633], ["Al", 0.6232, 0.0318, 0.8035], ["O", 0.1539, 0.8357, 0.9647], ["O", 0.9786, 0.3291, 0.8195], ["O", 0.3633, 0.5851, 0.6995], ["Pr", 0.0703, 0.2288, 0.6636], ["O", 0.4478, 0.3388, 0.9038], ["O", 0.0079, 0.6653, 0.9008], ["O", 0.6447, 0.8879, 0.8875], ["O", 0.1947, 0.3669, 0.6273], ["O", 0.456, 0.8691, 0.7964], ["O", 0.7127, 0.2105, 0.9078], ["O", 0.0861, 0.9142, 0.8407], ["O", 0.6433, 0.3282, 0.6286], ["Pr", 0.1631, 0.4669, 0.8524], ["O", 0.3247, 0.1625, 0.9666], ["O", 0.9191, 0.2735, 0.7619], ["Pr", 0.347, 0.1952, 0.79], ["O", 0.0163, 0.4247, 0.682], ["O", 0.7834, 0.025, 0.7961], ["O", 0.6684, 0.8288, 0.6309], ["Pr", 0.278, 0.4306, 0.9211], ["O", 0.7306, 0.6998, 0.8514], ["Al", 0.6535, 0.656, 0.9493], ["O", 0.9737, 0.8862, 0.7444], ["O", 0.2566, 0.329, 0.864], ["Al", 0.739, 0.7955, 0.8833], ["O", 0.6289, 0.2035, 0.7939], ["O", 0.8144, 0.6611, 0.9644], ["O", 0.0046, 0.5177, 0.6291], ["O", 0.3746, 0.8882, 0.6956], ["O", 0.6655, 0.0131, 0.7258], ["Pr", 0.9478, 0.6796, 0.8538], ["Pr", 0.8167, 0.4465, 0.6624], ["Pr", 0.527, 0.5777, 0.6549], ["O", 0.0357, 0.3504, 0.9038], ["O", 0.6577, 0.2197, 0.6855], ["Pr", 0.2913, 0.7799, 0.9323], ["O", 0.028, 0.7022, 0.6983], ["O", 0.4476, 0.4322, 0.7775], ["O", 0.0029, 0.0023, 0.9671], ["O", 0.3064, 0.6356, 0.8945], ["O", 0.8417, 0.1735, 0.9625], ["O", 0.8216, 0.649, 0.7918], ["Pr", 0.9561, 0.8499, 0.6631], ["O", 0.1638, 0.8378, 0.6318], ["O", 0.498, 0.004, 0.6301], ["Pr", 0.2185, 0.0959, 0.8739], ["O", 0.4763, 0.9841, 0.9627], ["Pr", 0.5855, 0.6541, 0.7984], ["Pr", 0.8804, 0.4577, 0.7932], ["O", 0.4463, 0.2256, 0.839], ["Pr", 0.5182, 0.4576, 0.8629], ["Pr", 0.6655, 0.0101, 0.6645], ["O", 0.7252, 0.6599, 0.6859], ["Al", 0.2576, 0.7865, 0.7907], ["Pr", 0.2069, 0.6787, 0.6626], ["Al", 0.9514, 0.1986, 0.7939], ["Pr", 0.3575, 0.3689, 0.7233], ["O", 0.1351, 0.6668, 0.8185], ["Pr", 0.463, 0.7818, 0.7313], ["O", 0.3342, 0.6433, 0.9639], ["O", 0.36, 0.667, 0.6293], ["Pr", 0.4081, 0.1308, 0.6637], ["O", 0.61, 0.0705, 0.8406], ["O", 0.4023, 0.1732, 0.7417], ["O", 0.5016, 0.5052, 0.9639], ["O", 0.8152, 0.6507, 0.6299], ["O", 0.4226, 0.6166, 0.8385], ["O", 0.4588, 0.3674, 0.6821], ["O", 0.8731, 0.0154, 0.6845], ["Pr", 0.0628, 0.4705, 0.7277], ["O", 0.1697, 0.3147, 0.966], ["Pr", 0.2011, 0.9159, 0.7255], ["Pr", 0.6402, 0.2093, 0.7347], ["O", 0.024, 0.5163, 0.9649], ["Pr", 0.9847, 0.8994, 0.7959], ["Pr", 0.8465, 0.1013, 0.9154], ["Pr", 0.4493, 0.8403, 0.8617], ["O", 0.747, 0.4163, 0.8406], ["O", 0.8397, 0.1776, 0.6314], ["O", 0.0889, 0.153, 0.7885], ["O", 0.2287, 0.6948, 0.7567], ["O", 0.1474, 0.1392, 0.919], ["O", 0.0082, 0.0251, 0.6287], ["Al", 0.1639, 0.153, 0.9557], ["O", 0.1147, 0.2766, 0.7183], ["O", 0.8266, 0.4534, 0.7421], ["O", 0.9212, 0.9211, 0.8907], ["O", 0.3238, 0.1885, 0.6267], ["Pr", 0.9824, 0.8301, 0.9301], ["O", 0.6352, 0.7317, 0.7518], ["Pr", 0.5028, 0.1757, 0.9287], ["O", 0.6758, 0.3394, 0.9632], ["O", 0.2183, 0.9279, 0.7827], ["O", 0.3422, 0.9648, 0.8963]]}, "structure_after_r2scan": {"lattice_angstrom": [[9.228, 5.328, 0.0], [-9.228, 5.328, 0.0], [0.0, 0.0, 46.18]], "sites_fractional": [["Si", 0.0022, 0.5042, 0.5941], ["Si", 0.1669, 0.8351, 0.5963], ["Si", 0.0015, 0.0051, 0.5938], ["Si", 0.17, 0.3392, 0.5931], ["Si", 0.3408, 0.6712, 0.5934], ["Si", 0.326, 0.1676, 0.593], ["Si", 0.4995, 0.4995, 0.5831], ["Si", 0.6685, 0.8379, 0.5956], ["Si", 0.5013, 0.003, 0.5949], ["Si", 0.6637, 0.3328, 0.5942], ["Si", 0.8327, 0.6629, 0.5945], ["Si", 0.8362, 0.1723, 0.595], ["C", 0.171, 0.6704, 0.5809], ["C", 0.333, 0.0018, 0.5811], ["C", 0.1645, 0.1701, 0.5788], ["C", 0.335, 0.5038, 0.5781], ["C", 0.504, 0.838, 0.5803], ["C", 0.498, 0.3317, 0.5789], ["C", 0.6679, 0.6693, 0.5806], ["C", 0.8332, 0.0025, 0.5808], ["C", 0.6673, 0.1687, 0.5806], ["C", 0.8322, 0.499, 0.5801], ["C", 0.9992, 0.8336, 0.5813], ["C", 0.0019, 0.3373, 0.5803], ["Si", 0.1677, 0.6681, 0.5397], ["Si", 0.3325, 0.9993, 0.5398], ["Si", 0.1653, 0.1665, 0.5388], ["Si", 0.3325, 0.5004, 0.5374], ["Si", 0.5011, 0.8352, 0.5395], ["Si", 0.4995, 0.3318, 0.5377], ["Si", 0.6677, 0.6683, 0.5382], ["Si", 0.8327, 0.0008, 0.5397], ["Si", 0.6673, 0.1669, 0.5397], ["Si", 0.8337, 0.4994, 0.5394], ["Si", 0.0005, 0.833, 0.5399], ["Si", 0.9996, 0.3333, 0.5395], ["C", 0.1667, 0.5, 0.5254], ["C", 0.3333, 0.8333, 0.5254], ["C", 0.1667, 1.0, 0.5254], ["C", 0.3333, 0.3333, 0.5254], ["C", 0.5, 0.6667, 0.5254], ["C", 0.5, 0.1667, 0.5254], ["C", 0.6667, 0.5, 0.5254], ["C", 0.8333, 0.8333, 0.5254], ["C", 0.6667, 1.0, 0.5254], ["C", 0.8333, 0.3333, 0.5254], ["C", 0.0, 0.6667, 0.5254], ["C", 0.0, 0.1667, 0.5254], ["Si", 0.1667, 0.5, 0.4844], ["Si", 0.3333, 0.8333, 0.4844], ["Si", 0.1667, 1.0, 0.4844], ["Si", 0.3333, 0.3333, 0.4844], ["Si", 0.5, 0.6667, 0.4844], ["Si", 0.5, 0.1667, 0.4844], ["Si", 0.6667, 0.5, 0.4844], ["Si", 0.8333, 0.8333, 0.4844], ["Si", 0.6667, 1.0, 0.4844], ["Si", 0.8333, 0.3333, 0.4844], ["Si", 0.0, 0.6667, 0.4844], ["Si", 0.0, 0.1667, 0.4844], ["C", 0.1667, 0.6667, 0.4707], ["C", 0.3333, 0.0, 0.4707], ["C", 0.1667, 0.1667, 0.4707], ["C", 0.3333, 0.5, 0.4707], ["C", 0.5, 0.8333, 0.4707], ["C", 0.5, 0.3333, 0.4707], ["C", 0.6667, 0.6667, 0.4707], ["C", 0.8333, 0.0, 0.4707], ["C", 0.6667, 0.1667, 0.4707], ["C", 0.8333, 0.5, 0.4707], ["C", 0.0, 0.8333, 0.4707], ["C", 0.0, 0.3333, 0.4707], ["Si", 0.1667, 0.6667, 0.4298], ["Si", 0.3333, 0.0, 0.4298], ["Si", 0.1667, 0.1667, 0.4298], ["Si", 0.3333, 0.5, 0.4298], ["Si", 0.5, 0.8333, 0.4298], ["Si", 0.5, 0.3333, 0.4298], ["Si", 0.6667, 0.6667, 0.4298], ["Si", 0.8333, 0.0, 0.4298], ["Si", 0.6667, 0.1667, 0.4298], ["Si", 0.8333, 0.5, 0.4298], ["Si", 0.0, 0.8333, 0.4298], ["Si", 0.0, 0.3333, 0.4298], ["C", 1.0, 0.5, 0.4163], ["C", 0.1667, 0.8333, 0.4163], ["C", 0.0, 0.0, 0.4163], ["C", 0.1667, 0.3333, 0.4163], ["C", 0.3333, 0.6667, 0.4163], ["C", 0.3333, 0.1667, 0.4163], ["C", 0.5, 0.5, 0.4163], ["C", 0.6667, 0.8333, 0.4163], ["C", 0.5, 1.0, 0.4163], ["C", 0.6667, 0.3333, 0.4163], ["C", 0.8333, 0.6667, 0.4163], ["C", 0.8333, 0.1667, 0.4163], ["Si", 1.0, 0.5, 0.3753], ["Si", 0.1667, 0.8333, 0.3753], ["Si", 0.0, 0.0, 0.3753], ["Si", 0.1667, 0.3333, 0.3753], ["Si", 0.3333, 0.6667, 0.3753], ["Si", 0.3333, 0.1667, 0.3753], ["Si", 0.5, 0.5, 0.3753], ["Si", 0.6667, 0.8333, 0.3753], ["Si", 0.5, 1.0, 0.3753], ["Si", 0.6667, 0.3333, 0.3753], ["Si", 0.8333, 0.6667, 0.3753], ["Si", 0.8333, 0.1667, 0.3753], ["C", 0.1667, 0.6667, 0.3617], ["C", 0.3333, 0.0, 0.3617], ["C", 0.1667, 0.1667, 0.3617], ["C", 0.3333, 0.5, 0.3617], ["C", 0.5, 0.8333, 0.3617], ["C", 0.5, 0.3333, 0.3617], ["C", 0.6667, 0.6667, 0.3617], ["C", 0.8333, 0.0, 0.3617], ["C", 0.6667, 0.1667, 0.3617], ["C", 0.8333, 0.5, 0.3617], ["C", 0.0, 0.8333, 0.3617], ["C", 0.0, 0.3333, 0.3617], ["H", 0.1667, 0.6667, 0.3385], ["H", 0.3333, 0.0, 0.3385], ["H", 0.1667, 0.1667, 0.3385], ["H", 0.3333, 0.5, 0.3385], ["H", 0.5, 0.8333, 0.3385], ["H", 0.5, 0.3333, 0.3385], ["H", 0.6667, 0.6667, 0.3385], ["H", 0.8333, 0.0, 0.3385], ["H", 0.6667, 0.1667, 0.3385], ["H", 0.8333, 0.5, 0.3385], ["H", 0.0, 0.8333, 0.3385], ["H", 0.0, 0.3333, 0.3385], ["Si", 0.0069, 0.5036, 0.9994], ["Si", 0.163, 0.8321, 0.0003], ["Si", 0.993, 0.9934, 0.0029], ["Si", 0.1648, 0.3299, 0.001], ["Si", 0.3348, 0.6599, 0.9991], ["Si", 0.3342, 0.1632, 0.0014], ["Si", 0.4957, 0.4945, 0.9999], ["Si", 0.6664, 0.8316, 0.9993], ["Si", 0.4942, 0.9928, 0.9976], ["Si", 0.6687, 0.3313, 0.9978], ["Si", 0.8293, 0.6608, 0.0014], ["Si", 0.8334, 0.1669, 0.9975], ["C", 0.171, 0.6686, 0.0134], ["C", 0.3318, 0.9968, 0.0136], ["C", 0.1647, 0.1623, 0.0142], ["C", 0.3314, 0.4944, 0.0139], ["C", 0.4995, 0.8302, 0.0124], ["C", 0.5014, 0.3313, 0.0128], ["C", 0.663, 0.6627, 0.0137], ["C", 0.8298, 0.9993, 0.0134], ["C", 0.6639, 0.1623, 0.0115], ["C", 0.8347, 0.4969, 0.0129], ["C", 0.9955, 0.8281, 0.0144], ["C", 0.9995, 0.3325, 0.0129], ["Si", 0.1679, 0.6673, 0.0542], ["Si", 0.3335, 0.9992, 0.0544], ["Si", 0.1664, 0.1661, 0.055], ["Si", 0.333, 0.4992, 0.0546], ["Si", 0.4999, 0.8331, 0.0538], ["Si", 0.5008, 0.3331, 0.0542], ["Si", 0.6655, 0.6658, 0.0545], ["Si", 0.8318, 0.0001, 0.0544], ["Si", 0.666, 0.1656, 0.0533], ["Si", 0.8335, 0.4989, 0.0541], ["Si", 0.9992, 0.832, 0.0551], ["Si", 0.9995, 0.3331, 0.0541], ["C", 0.1667, 0.5, 0.068], ["C", 0.3333, 0.8333, 0.068], ["C", 0.1667, 1.0, 0.068], ["C", 0.3333, 0.3333, 0.068], ["C", 0.5, 0.6667, 0.068], ["C", 0.5, 0.1667, 0.068], ["C", 0.6667, 0.5, 0.068], ["C", 0.8333, 0.8333, 0.068], ["C", 0.6667, 1.0, 0.068], ["C", 0.8333, 0.3333, 0.068], ["C", 0.0, 0.6667, 0.068], ["C", 0.0, 0.1667, 0.068], ["Si", 0.1667, 0.5, 0.109], ["Si", 0.3333, 0.8333, 0.109], ["Si", 0.1667, 1.0, 0.109], ["Si", 0.3333, 0.3333, 0.109], ["Si", 0.5, 0.6667, 0.109], ["Si", 0.5, 0.1667, 0.109], ["Si", 0.6667, 0.5, 0.109], ["Si", 0.8333, 0.8333, 0.109], ["Si", 0.6667, 1.0, 0.109], ["Si", 0.8333, 0.3333, 0.109], ["Si", 0.0, 0.6667, 0.109], ["Si", 0.0, 0.1667, 0.109], ["C", 0.1667, 0.6667, 0.1227], ["C", 0.3333, 0.0, 0.1227], ["C", 0.1667, 0.1667, 0.1227], ["C", 0.3333, 0.5, 0.1227], ["C", 0.5, 0.8333, 0.1227], ["C", 0.5, 0.3333, 0.1227], ["C", 0.6667, 0.6667, 0.1227], ["C", 0.8333, 0.0, 0.1227], ["C", 0.6667, 0.1667, 0.1227], ["C", 0.8333, 0.5, 0.1227], ["C", 0.0, 0.8333, 0.1227], ["C", 0.0, 0.3333, 0.1227], ["Si", 0.1667, 0.6667, 0.1636], ["Si", 0.3333, 0.0, 0.1636], ["Si", 0.1667, 0.1667, 0.1636], ["Si", 0.3333, 0.5, 0.1636], ["Si", 0.5, 0.8333, 0.1636], ["Si", 0.5, 0.3333, 0.1636], ["Si", 0.6667, 0.6667, 0.1636], ["Si", 0.8333, 0.0, 0.1636], ["Si", 0.6667, 0.1667, 0.1636], ["Si", 0.8333, 0.5, 0.1636], ["Si", 0.0, 0.8333, 0.1636], ["Si", 0.0, 0.3333, 0.1636], ["C", 1.0, 0.5, 0.1771], ["C", 0.1667, 0.8333, 0.1771], ["C", 0.0, 0.0, 0.1771], ["C", 0.1667, 0.3333, 0.1771], ["C", 0.3333, 0.6667, 0.1771], ["C", 0.3333, 0.1667, 0.1771], ["C", 0.5, 0.5, 0.1771], ["C", 0.6667, 0.8333, 0.1771], ["C", 0.5, 1.0, 0.1771], ["C", 0.6667, 0.3333, 0.1771], ["C", 0.8333, 0.6667, 0.1771], ["C", 0.8333, 0.1667, 0.1771], ["Si", 1.0, 0.5, 0.2181], ["Si", 0.1667, 0.8333, 0.2181], ["Si", 0.0, 0.0, 0.2181], ["Si", 0.1667, 0.3333, 0.2181], ["Si", 0.3333, 0.6667, 0.2181], ["Si", 0.3333, 0.1667, 0.2181], ["Si", 0.5, 0.5, 0.2181], ["Si", 0.6667, 0.8333, 0.2181], ["Si", 0.5, 1.0, 0.2181], ["Si", 0.6667, 0.3333, 0.2181], ["Si", 0.8333, 0.6667, 0.2181], ["Si", 0.8333, 0.1667, 0.2181], ["C", 0.1667, 0.6667, 0.2317], ["C", 0.3333, 0.0, 0.2317], ["C", 0.1667, 0.1667, 0.2317], ["C", 0.3333, 0.5, 0.2317], ["C", 0.5, 0.8333, 0.2317], ["C", 0.5, 0.3333, 0.2317], ["C", 0.6667, 0.6667, 0.2317], ["C", 0.8333, 0.0, 0.2317], ["C", 0.6667, 0.1667, 0.2317], ["C", 0.8333, 0.5, 0.2317], ["C", 0.0, 0.8333, 0.2317], ["C", 0.0, 0.3333, 0.2317], ["H", 0.1667, 0.6667, 0.2549], ["H", 0.3333, 0.0, 0.2549], ["H", 0.1667, 0.1667, 0.2549], ["H", 0.3333, 0.5, 0.2549], ["H", 0.5, 0.8333, 0.2549], ["H", 0.5, 0.3333, 0.2549], ["H", 0.6667, 0.6667, 0.2549], ["H", 0.8333, 0.0, 0.2549], ["H", 0.6667, 0.1667, 0.2549], ["H", 0.8333, 0.5, 0.2549], ["H", 0.0, 0.8333, 0.2549], ["H", 0.0, 0.3333, 0.2549], ["O", 0.1792, 0.0275, 0.6851], ["Pr", 0.9283, 0.0705, 0.7317], ["Pr", 0.8823, 0.4199, 0.9274], ["O", 0.7019, 0.67, 0.9146], ["Pr", 0.7895, 0.6404, 0.7326], ["Al", 0.6002, 0.2058, 0.8317], ["O", 0.675, 0.82, 0.9637], ["Al", 0.6121, 0.0063, 0.801], ["O", 0.1481, 0.835, 0.9648], ["O", 0.9697, 0.3097, 0.8198], ["O", 0.3919, 0.608, 0.6916], ["Pr", 0.131, 0.2121, 0.6636], ["O", 0.4328, 0.3183, 0.9002], ["O", 0.0054, 0.6518, 0.9026], ["O", 0.6653, 0.8908, 0.8882], ["O", 0.1986, 0.3696, 0.6272], ["O", 0.4545, 0.8435, 0.7889], ["O", 0.7101, 0.199, 0.9077], ["O", 0.0994, 0.8983, 0.8383], ["O", 0.6402, 0.3293, 0.629], ["Pr", 0.1558, 0.4504, 0.8534], ["O", 0.3223, 0.161, 0.9654], ["O", 0.9104, 0.2578, 0.7618], ["Pr", 0.338, 0.1848, 0.7894], ["O", 0.0241, 0.4355, 0.683], ["O", 0.7747, 0.0023, 0.7947], ["O", 0.6696, 0.8278, 0.6313], ["Pr", 0.2884, 0.4233, 0.9215], ["O", 0.7074, 0.6728, 0.8522], ["Al", 0.6539, 0.6555, 0.9509], ["O", 0.964, 0.8763, 0.7421], ["O", 0.2396, 0.3022, 0.8589], ["Al", 0.7369, 0.7788, 0.8835], ["O", 0.6194, 0.1784, 0.7921], ["O", 0.8129, 0.6576, 0.9654], ["O", 0.0037, 0.5186, 0.629], ["O", 0.3737, 0.8887, 0.6947], ["O", 0.6794, 0.0033, 0.7242], ["Pr", 0.9349, 0.6814, 0.8567], ["Pr", 0.8189, 0.449, 0.6632], ["Pr", 0.5146, 0.57, 0.6533], ["O", 0.036, 0.3424, 0.9029], ["O", 0.6577, 0.2205, 0.6862], ["Pr", 0.2704, 0.7607, 0.9342], ["O", 0.0133, 0.6949, 0.6973], ["O", 0.4514, 0.4222, 0.799], ["O", 0.9972, 0.9961, 0.967], ["O", 0.3048, 0.6218, 0.8968], ["O", 0.8442, 0.1752, 0.9623], ["O", 0.8084, 0.649, 0.7908], ["Pr", 0.9489, 0.8366, 0.6626], ["O", 0.1633, 0.8317, 0.632], ["O", 0.5048, 0.0031, 0.6304], ["Pr", 0.2154, 0.0781, 0.8739], ["O", 0.4684, 0.9771, 0.9623], ["Pr", 0.5797, 0.6612, 0.799], ["Pr", 0.8719, 0.444, 0.7953], ["O", 0.4276, 0.1859, 0.8373], ["Pr", 0.4955, 0.4275, 0.8542], ["Pr", 0.6931, 0.0227, 0.6635], ["O", 0.7029, 0.6087, 0.686], ["Al", 0.2539, 0.7671, 0.7854], ["Pr", 0.206, 0.6652, 0.6615], ["Al", 0.9416, 0.1794, 0.7939], ["Pr", 0.391, 0.3992, 0.722], ["O", 0.113, 0.6408, 0.8095], ["Pr", 0.4691, 0.7807, 0.7279], ["O", 0.3383, 0.6408, 0.9641], ["O", 0.3623, 0.6636, 0.6282], ["Pr", 0.4169, 0.1193, 0.6628], ["O", 0.5924, 0.0387, 0.838], ["O", 0.4278, 0.2096, 0.742], ["O", 0.4994, 0.5021, 0.9636], ["O", 0.8139, 0.6477, 0.6296], ["O", 0.4128, 0.6227, 0.8398], ["O", 0.3991, 0.3412, 0.6767], ["O", 0.897, 0.0173, 0.6836], ["Pr", 0.057, 0.4606, 0.7291], ["O", 0.169, 0.3097, 0.9651], ["Pr", 0.1918, 0.8955, 0.7227], ["Pr", 0.6472, 0.2009, 0.7358], ["O", 0.0295, 0.5229, 0.9645], ["Pr", 0.9975, 0.8833, 0.7936], ["Pr", 0.8496, 0.0971, 0.9163], ["Pr", 0.4536, 0.832, 0.867], ["O", 0.7269, 0.3911, 0.8382], ["O", 0.8404, 0.1797, 0.6303], ["O", 0.0784, 0.133, 0.7863], ["O", 0.2326, 0.6886, 0.7499], ["O", 0.1266, 0.118, 0.9184], ["O", 0.0095, 0.017, 0.6287], ["Al", 0.1572, 0.1442, 0.955], ["O", 0.144, 0.2917, 0.7201], ["O", 0.8248, 0.4461, 0.7435], ["O", 0.9291, 0.8798, 0.8851], ["O", 0.3162, 0.1801, 0.6274], ["Pr", 0.9731, 0.8196, 0.9312], ["O", 0.5629, 0.6328, 0.7475], ["Pr", 0.4995, 0.1658, 0.9287], ["O", 0.674, 0.335, 0.9623], ["O", 0.2231, 0.9146, 0.7775], ["O", 0.3402, 0.9531, 0.8977]]}, "definitions": "The barrier for holes is the channel's valence edge less the insulator's, and that for electrons is the insulator's conduction edge less the channel's. By our own rule, the glass's valence edge passes over one filled level for every 20 anions, which in oxides usually puts it 0.2 to 0.7 eV under the highest, and with nitrogen can put it further. Its conduction edge passes over up to as many empty levels that are spread over fewer than ten atoms.", "run_times": ["r²SCAN and HSE06 on the channel's crystal in our DFT code (8 atoms): 8 s on 16 vCPUs (Intel Xeon).", "melt, quench and vibrations of the glass with PET-MAD, 6 runs (100 atoms): 2,205 to 2,374 s each on 4 vCPUs (AMD EPYC).", "r²SCAN relaxation of the glass in our DFT code, 6 runs (100 atoms): 181 to 1,459 s each on 16 vCPUs (AMD EPYC, Intel Xeon).", "levels of the glass in our DFT code, once with HSE06 and twice with dielectric-dependent PBE0, 6 runs (100 atoms): 278 to 537 s each on 16 vCPUs (AMD EPYC, Intel Xeon).", "melt and quench of the insulator on the channel with PET-MAD, 10 runs (270 atoms): 1,106 to 2,101 s each on 16 vCPUs (AMD EPYC).", "r²SCAN relaxation of the stack in our DFT code, 10 runs (366 atoms): 326 to 868 s each on 16 vCPUs (Intel Xeon)."]}